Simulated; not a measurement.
{"formula": "Hf3Ir2AuAl3", "space_group": "P-62m", "property": "electric field gradients and quadrupole couplings", "method": {"name": "r²SCAN", "program": "dft", "known_error": "These runs use's own PAW data, which differ from the ground state's."}, "notes": ["The gradients are for atoms at rest. Vzz is the tensor's principal value of largest size. A coupling is the size of eQVzz/h, for the isotope's tabulated quadrupole moment Q (Stone, IAEA, INDC(NDS)-0833, 2021).", "Spin–orbit coupling is left out, which can move the gradients at and beside Hf, Ir and Au. In our tests it moved some heavy elements' by next to nothing, and Bi's in Bi₂Se₃ by over half."], "caution": "Some of these results are doubtful; see the notes after them.", "structure": {"cell": {"a": 7.272, "c": 3.409}, "sites": [["Hf", "3f", 0.3996, 0, 0], ["Ir", "2d", "1/3", "2/3", 0.5], ["Au", "1a", 0, 0, 0], ["Al", "3g", 0.7266, 0, 0.5]], "relaxed_in": "r²SCAN", "starting_structure": "a calculated one from the Open Quantum Materials Database"}, "values": {"sites": {"Hf": {"Vzz_1e21_V_per_m2": 19.3, "asymmetry": 0.14, "isotope": "177Hf", "quadrupole_coupling_size_MHz": 1573, "highest_NQR_line_MHz": 336}, "Ir": {"Vzz_1e21_V_per_m2": 44.3, "asymmetry": 0.0, "isotope": "191Ir", "quadrupole_coupling_size_MHz": 874, "highest_NQR_line_MHz": 437}, "Au": {"Vzz_1e21_V_per_m2": 28.6, "asymmetry": 0.0, "Vzz_axis": "along c", "isotope": "197Au", "quadrupole_coupling_size_MHz": 378, "highest_NQR_line_MHz": 189}, "Al": {"Vzz_1e21_V_per_m2": 2.21, "asymmetry": 0.75, "isotope": "27Al", "quadrupole_coupling_size_MHz": 7.84, "highest_NQR_line_MHz": 2.16}}}, "ground_state": {"method": "r²SCAN", "program": "dft", "energy_above_hull_meV_per_atom": 38, "magnetic_order": "none"}, "notes_on_the_results": {"notes": ["By Löwdin's projections in the DFT code, Au's d orbitals hold 9.47 electrons, and dxy + dx²−y² − (dxz + dyz)/2 − dz² is −0.05, with z along the axis of Vzz. These counts move charge from anions to cations, so they compare only between sites with like neighbours, and to about 0.03 electron. A positive imbalance makes Vzz more positive, but uneven p orbitals, which aren't counted, often outweigh it.", "The gradient at Au is less sure than the known error says. Those of linear gold(I) were 11 to 38% too small, and those of square-planar gold(III) up to 1.9 mm/s off, most of all where the measured one is near zero.", "The gradient at Ir is less sure than the known error says.", "At Hf, Ir and Al, a coarser mesh of k-points may change the gradient by up to a quarter, or by 0.04 × 10²¹ V/m² where it is small."]}, "run_times": {"this_property": ["r²SCAN single point with electric field gradients (9 atoms, 3,456 k-points): 3.0 min on 4 vCPUs (Intel Xeon).", "r²SCAN single point with electric field gradients on a coarser k-mesh as a check (9 atoms, 1,539 k-points): 41 s on 4 vCPUs (Intel Xeon).", "r²SCAN single point (9 atoms, 686 k-points): 36 s on 4 vCPUs (AMD EPYC).", "Together these used 17 vCPU-minutes."]}}